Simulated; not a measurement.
{"formula": "AuPO4", "space_group": "C2/c", "property": "Raman spectrum", "method": {"name": "harmonic modes at Γ, from force constants, Born charges and Raman tensors by perturbation theory in r²SCAN, with Placzek's formula for a powder's areas at 532 nm and 300 K, off resonance", "program": "The DFT code, with our own scripts for the modes, their symmetries and their areas", "known_error": "In our tests on 40 insulators, half of 110 measured Raman lines were met within 1.4%, and nine in ten within 7%; the line of largest area was the one that is measured strongest in 8 of 10 crystals (whose spectra we took from memory), and no efficiency was set against a measured one."}, "notes": ["Strongest means of largest area. Widths aren't calculated, and a narrow line may stand taller.", "Only a few kinds of bond are examined in naming a mode's motion, so it may also stretch others.", "The values leave out spin–orbit coupling.", "The remaining notes are on the crystal's structure and ground state.", "In our tests on compounds of Rh, Ir, Pd, Pt or Au with oxygen or a halogen, the gap in r²SCAN was typically 30 to 50% narrower than HSE06's, which may itself be too wide."], "caution": "Some of these results are doubtful; see the notes after them.", "values": {"lines_allowed_by_symmetry": 15, "strongest_line_cm-1": 396, "strongest_line_percent_of_area": 30, "strongest_line_efficiency_1e-9_per_cm_per_sr": 990, "total_efficiency_1e-9_per_cm_per_sr": 3300, "lines": [{"frequency_cm-1": 126, "symmetry": "Bg", "area_percent_of_strongest": 1, "kinetic_energy_and_motion": "O 88%"}, {"frequency_cm-1": 160, "symmetry": "Ag", "area_percent_of_strongest": 3, "kinetic_energy_and_motion": "O 73%, P 27%; shifts PO₄ groups"}, {"frequency_cm-1": 199, "symmetry": "Bg", "area_percent_of_strongest": 1, "kinetic_energy_and_motion": "O 95%; turns PO₄ groups"}, {"frequency_cm-1": 297, "symmetry": "Bg", "area_percent_of_strongest": 13, "kinetic_energy_and_motion": "O 61%, P 39%; shifts PO₄ groups"}, {"frequency_cm-1": 315, "symmetry": "Ag", "area_percent_of_strongest": 7, "kinetic_energy_and_motion": "O 100%; bends PO₄ groups"}, {"frequency_cm-1": 350, "symmetry": "Bg", "area_percent_of_strongest": "<1", "kinetic_energy_and_motion": "O 75%, P 25%"}, {"frequency_cm-1": 396, "symmetry": "Ag", "area_percent_of_strongest": 100, "kinetic_energy_and_motion": "O 87%; turns PO₄ groups"}, {"frequency_cm-1": 485, "symmetry": "Ag", "area_percent_of_strongest": 51, "kinetic_energy_and_motion": "O 89%; bends PO₄ groups"}, {"frequency_cm-1": 593, "symmetry": "Ag", "area_percent_of_strongest": 29, "kinetic_energy_and_motion": "O 84%, P 16%; bends PO₄ groups"}, {"frequency_cm-1": 606, "symmetry": "Bg", "area_percent_of_strongest": 22, "kinetic_energy_and_motion": "O 82%, P 18%; bends PO₄ groups"}, {"frequency_cm-1": 627, "symmetry": "Bg", "area_percent_of_strongest": 29, "kinetic_energy_and_motion": "O 77%, P 23%; bends PO₄ groups"}, {"frequency_cm-1": 956, "symmetry": "Ag", "area_percent_of_strongest": 26, "kinetic_energy_and_motion": "O 99%; stretches P–O symmetrically"}, {"frequency_cm-1": 1006, "symmetry": "Ag", "area_percent_of_strongest": 6, "kinetic_energy_and_motion": "O 69%, P 31%; stretches P–O antisymmetrically"}, {"frequency_cm-1": 1053, "symmetry": "Bg", "area_percent_of_strongest": 12, "kinetic_energy_and_motion": "O 61%, P 39%; stretches P–O antisymmetrically"}, {"frequency_cm-1": 1094, "symmetry": "Bg", "area_percent_of_strongest": 35, "kinetic_energy_and_motion": "O 62%, P 38%; stretches P–O antisymmetrically"}], "optical_modes_by_where_symmetry_allows_them": {"Raman": "7Ag + 8Bg", "infrared": "9Au + 9Bu"}, "mean_electronic_permittivity": 3.87}, "structure": {"cell": {"a": 7.73, "b": 5.743, "c": 7.73, "beta": 97.72}, "sites": [["Au", "4c", 0.25, 0.25, 0], ["P", "4e", 0, 0.0757, 0.25], ["O", "8f", 0.0205, 0.2267, 0.0882], ["O", "8f", 0.1693, 0.069, 0.7858]], "relaxed_in": "r²SCAN", "starting_structure": "a calculated one from the Materials Project"}, "ground_state": {"method": "r²SCAN", "program": "dft", "energy_above_hull_meV_per_atom": 0, "magnetic_order": "none"}, "notes_on_the_results": {"notes": ["In the vibration at 396 cm⁻¹, with the largest move of an atom taken as 0.1 Å, the first-order changes of length include +0.01 to +0.02 Å for P–O (1.54 to 1.55 Å long) and +0.05 to +0.06 Å for Au–O (1.98 to 1.99 Å long).", "For the three strongest lines, the sites with at least 15% of the kinetic energy are: O1 (54%) and O2 (33%) in the Ag line at 396 cm⁻¹; O2 (70%) and O1 (19%) in the Ag line at 485 cm⁻¹; O2 (40%), P (38%) and O1 (22%) in the Bg line at 1094 cm⁻¹. An element's sites are numbered in the structure's order.", "With a least direct gap of only 2.24 eV in r²SCAN, the Raman strengths are rough, and in our test a gap of 1.2 eV gave ZnO the wrong strongest line. They grow fast as a gap narrows, so any error in the gap shows in them, and a laser of 2.33 eV that is near the real gap, or above it, gives other strengths, by resonance.", "A separate calculation of its harmonic spectrum, by frozen waves, found no imaginary mode at its own wavevectors."]}, "run_times": {"this_property": ["r²SCAN DFPT Γ-point phonons, permittivity and Born charges with their ground state (12 atoms, 96 k-points, further k-points of its own for the field's response): 25 s on 16 vCPUs (Intel Xeon).", "r²SCAN DFPT Raman tensors and χ⁽²⁾ with their ground state (12 atoms, 75 k-points, further k-points of its own for the field's response): 27 s on 16 vCPUs (AMD EPYC).", "Together these used 14 vCPU-minutes."]}}